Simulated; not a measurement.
{"formula": "SrFe2(PO4)2", "space_group": "P2_1/c", "property": "dielectric response", "method": {"name": "r²SCAN+U (U = 2.5 eV on Fe) finite displacements for the vibrations and the Born charges, by forces and Berry phases, and HSE06 perturbation theory for the electronic permittivity, at 0 K, in its magnetic order", "program": "dft", "known_error": "In our tests of this method on magnetic insulators in which HSE06 gave a value, most of them with a U, the electronic permittivity was typically 5% from the measured one (12 crystals, whose mean errors reached 10%), and the static one typically 7% (15, many measured at room temperature, whose mean errors reached 21%)."}, "notes": ["Perturbation theory here doesn't take r²SCAN with spin, so the electronic permittivity is HSE06's, on the same structure.", "The indices and the reflectance, at normal incidence, hold well below the gap and above the vibrations, and the polarisability is by Clausius and Mossotti's relation. A single permittivity is a mean over directions, and the single index and the reflectance follow from the mean electronic permittivity. The principal indices are listed lowest first, and the birefringence is their spread.", "Tensors have x along a and y in the plane of a and b, and a Born tensor is that of the atom at its site's listed position, with a row for each direction of the field. An element's sites are numbered in the structure's order.", "The listed frequencies are harmonic, at Γ and transverse, with each degenerate set given once. Stability away from Γ wasn't calculated.", "The remaining notes are on the crystal's structure and ground state.", "In our tests on oxides, the gap in r²SCAN with a U missed measured ones by 0.5 eV on average, and was about as often too wide as too narrow.", "r²SCAN+U can choose the wrong magnetic order, or give one to a crystal that really has none."], "structure": {"cell": {"a": 9.387, "b": 6.874, "c": 10.552, "beta": 109.57}, "sites": [["Sr", "4e", 0.1963, 0.1207, 0.4836], ["Fe", "4e", 0.2145, 0.6061, 0.665], ["Fe", "4e", 0.4187, 0.651, 0.3826], ["P", "4e", 0.0758, 0.6463, 0.3782], ["P", "4e", 0.4648, 0.1709, 0.3295], ["O", "4e", 0.0503, 0.684, 0.9623], ["O", "4e", 0.0722, 0.0826, 0.2274], ["O", "4e", 0.1532, 0.0159, 0.9797], ["O", "4e", 0.1919, 0.6956, 0.3059], ["O", "4e", 0.3634, 0.6536, 0.1412], ["O", "4e", 0.3904, 0.5131, 0.8621], ["O", "4e", 0.3935, 0.2062, 0.1768], ["O", "4e", 0.4347, 0.1584, 0.9142]], "relaxed_in": "r²SCAN+U (U = 2.5 eV on Fe)", "starting_structure": "a calculated one from the Materials Project"}, "values": {"static_permittivity": 10.2, "electronic_permittivity": 2.93, "ionic_permittivity": 7.23, "refractive_index": 1.71, "principal_refractive_indices": [1.695, 1.712, 1.724], "birefringence": 0.029, "reflectance_below_the_gap": 0.069, "electronic_polarisability_Å3_per_formula_unit": 15.0, "static_permittivity_tensor": [[9.24, 0, 0.12], [0, 9.43, 0], [0.12, 0, 11.8]], "electronic_permittivity_tensor": [[2.94, 0, -0.01], [0, 2.87, 0], [-0.01, 0, 2.97]], "born_charges_e": [{"site": "Sr", "mean": 2.6, "tensor": [[2.58, -0.08, 0.13], [-0.01, 2.78, 0.11], [0.1, 0.14, 2.45]]}, {"site": "Fe1", "mean": 2.33, "tensor": [[2.18, 0.21, -0.01], [0.12, 2.16, 0], [0.07, 0.31, 2.65]]}, {"site": "Fe2", "mean": 2.32, "tensor": [[2.4, -0.07, -0.07], [-0.13, 2.29, -0.13], [-0.15, -0.2, 2.26]]}, {"site": "P1", "mean": 3.56, "tensor": [[3.94, 0.3, 0], [0.4, 3.06, 0.07], [-0.11, -0.09, 3.68]]}, {"site": "P2", "mean": 3.46, "tensor": [[3.37, 0.27, -0.36], [0.38, 3.45, 0.34], [-0.29, 0.48, 3.56]]}, {"site": "O1", "mean": -1.75, "tensor": [[-1.63, -0.2, 0.16], [-0.14, -2.0, 0.34], [0.18, 0.31, -1.61]]}, {"site": "O2", "mean": -1.75, "tensor": [[-2.03, 0.57, -0.55], [0.53, -1.28, 0.2], [-0.48, 0.19, -1.94]]}, {"site": "O3", "mean": -1.77, "tensor": [[-1.31, -0.09, -0.11], [-0.14, -1.89, -0.37], [-0.14, -0.37, -2.1]]}, {"site": "O4", "mean": -1.9, "tensor": [[-2.73, -0.32, 0.51], [-0.41, -1.3, 0.42], [0.59, 0.45, -1.66]]}, {"site": "O5", "mean": -1.73, "tensor": [[-2.27, 0.19, -0.05], [0.16, -1.34, -0.05], [-0.1, -0.02, -1.58]]}, {"site": "O6", "mean": -1.79, "tensor": [[-1.63, 0.57, 0.04], [0.59, -2.33, -0.03], [0.07, -0.01, -1.42]]}, {"site": "O7", "mean": -1.77, "tensor": [[-1.63, -0.06, 0.07], [-0.12, -1.32, 0.16], [0.06, 0.11, -2.35]]}, {"site": "O8", "mean": -1.82, "tensor": [[-1.24, -0.27, 0.24], [-0.25, -2.27, 0.49], [0.18, 0.53, -1.93]]}], "infrared_active_frequencies_cm-1": [56, 67, 84, 86, 97, 99, 104, 116, 128, 135, 136, 140, 142, 144, 155, 162, 168, 170, 174, 185, 189, 190, 200, 213, 218, 225, 226, 230, 238, 239, 247, 252, 263, 269, 303, 314, 319, 336, 344, 409, 427, 436, 443, 449, 458, 469, 476, 532, 556, 561, 564, 569, 573, 586, 589, 595, 598, 602, 618, 930, 931, 943, 945, 975, 976, 987, 996, 1024, 1028, 1041, 1044, 1045, 1061, 1102, 1133], "permittivity_that_each_adds": [1.21, 0.02, 0.03, 0.41, 0.02, 0.07, 0.05, 0.33, 0.01, 0.21, 0.24, 0.5, 0.03, 0.0, 0.07, 0.07, 0.54, 0.02, 0.03, 0.11, 0.43, 0.28, 0.13, 0.09, 0.01, 0.39, 0.08, 0.03, 0.03, 0.07, 0.0, 0.09, 0.02, 0.23, 0.0, 0.0, 0.25, 0.18, 0.01, 0.01, 0.0, 0.01, 0.0, 0.0, 0.0, 0.0, 0.01, 0.05, 0.07, 0.03, 0.02, 0.01, 0.07, 0.04, 0.01, 0.04, 0.0, 0.0, 0.0, 0.02, 0.01, 0.07, 0.06, 0.05, 0.07, 0.03, 0.0, 0.1, 0.02, 0.04, 0.0, 0.04, 0.04, 0.01, 0.02], "other_optical_frequencies_cm-1": [74, 82, 89, 91, 98, 99, 114, 115, 120, 120, 126, 127, 131, 132, 147, 147, 153, 158, 175, 177, 177, 179, 190, 198, 200, 213, 216, 223, 233, 234, 236, 247, 249, 255, 259, 279, 281, 295, 325, 331, 332, 342, 415, 421, 429, 439, 441, 459, 462, 465, 534, 558, 561, 566, 571, 574, 585, 588, 594, 609, 612, 621, 938, 939, 953, 958, 977, 987, 1003, 1004, 1023, 1035, 1035, 1043, 1066, 1084, 1099, 1122], "highest_polar_longitudinal_frequency_cm-1": 1162}, "ground_state": {"method": "r²SCAN+U", "program": "dft", "energy_above_hull_meV_per_atom": 0, "magnetic_order": "antiferromagnetic"}, "notes_on_the_results": {"notes": ["Of the 7.23 that the ions add to the mean permittivity, 1.21 comes from the vibration at 56 cm⁻¹ (kinetic energy 49% O, 36% Fe and 10% Sr). The polar vibrations' mean frequency, weighted by what each adds and taken over inverse squares, is 108 cm⁻¹.", "The lowest optical vibration's kinetic energy is 49% O, 36% Fe and 10% Sr, and the highest one's 56% O and 44% P.", "The structure's symmetry forbids piezoelectricity.", "For comparison, the crystal was relaxed again and calculated wholly in PBEsol, with a U of 3.5 eV on Fe. Its volume there is 0.6% smaller. Its gap on the k-mesh is then 3.10 eV. That gives a mean electronic permittivity of 3.27 and a static one of 11.1, with the lowest vibration at 52 cm⁻¹. That relaxation, and any run in PBEsol with phonons or Berry phases, count in this record's times, but not in its values."]}, "run_times": {"this_property": ["r²SCAN+U finite-difference Γ-point phonons with their ground state (52 atoms, 18 k-points, spin-polarised): 50 min on 16 vCPUs (AMD EPYC).", "r²SCAN+U single point with Berry-phase polarisation, 79 runs (52 atoms, 36 k-points, spin-polarised): 34 s to 3.9 min each on 16 vCPUs, summing to 1.7 h.", "HSE06 single point (52 atoms, 9 k-points, spin-polarised): 23 min on 16 vCPUs (AMD EPYC).", "HSE06 DFPT permittivity and Born charges with their ground state (52 atoms, 9 k-points, further k-points of its own for the field's response, spin-polarised): 33 min on 32 vCPUs (Intel Xeon).", "PBEsol+U single point, 3 runs (52 atoms, spin-polarised): from 16 s to 63 s (both of those: 18 k-points) on 16 vCPUs, summing to 2.1 min.", "PBEsol+U search for the lowest filling of the orbitals (52 atoms, 9 k-points, spin-polarised, light settings): 64 s on 16 vCPUs (AMD EPYC).", "PBEsol+U relaxation (52 atoms, 18 k-points, spin-polarised, 5 steps): 29 s on 16 vCPUs (AMD EPYC).", "PBEsol+U single point with band energies, 2 runs (52 atoms, 72 k-points, spin-polarised): 77 s (bands at 54 k-points) and 1.7 min (bands at 97 k-points) on 16 vCPUs (AMD EPYC).", "PBEsol+U DFPT Γ-point phonons, permittivity and Born charges with their ground state (52 atoms, 18 k-points, further k-points of its own for the field's response, spin-polarised): 77 min on 16 vCPUs (Intel Xeon).", "Together these used 87 vCPU-hours."]}}